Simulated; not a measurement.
{"formula": "TeO2", "space_group": "P4_12_12", "property": "doping limits", "method": {"name": "r²SCAN supercells of the charged native defects, at one k-point, corrected for their size, and set against HSE06's band edges", "program": "VASP 6.6.1, with our DFT code for the band edges and the permittivity, and pydefect 0.10.1 for the correction", "known_error": "Where two crystals' limits differed by 0.75 eV or more, the one with the lower value had reached the higher measured carrier density in 26 of 26 p-type pairs, mostly against three oxides, and 36 of 47 n-type ones, and in wide gaps the limits can be too hopeful by 0.7 eV or more."}, "notes": ["The limits are from vacancies of Te and O; interstitial Te and O; the antisites O on Te and Te on O. Net charges are in brackets, with any spin. With its electrons paired, each is taken at its usual charges, or, if it has none, at growing charges of both signs, up to one that is too great for it, and beyond 4 only as far as its ions' full charges lead. Unpaired electrons are tried where one of those states has a level for them. A listed state needn't be the defect's stable one anywhere in the gap, and at a high charge may include carriers that the host traps beside it. The supercell has 48 atoms, and its images lie 9.7 Å apart. There, at one mean-value k-point, away from Γ, VASP relaxed 51 defect structures with PBEsol, and then, with r²SCAN, each defect's best at each charge that it held. A relaxation stops, often at its first step in the second functional, once it is predicted to gain under 4 meV more in the first or 8 meV in the second, and that gain is counted. One that runs out of steps may have up to 50 meV left. The size correction (after Kumagai and Oba) uses a static permittivity of 20 to 24 by axis.", "A limit is the Fermi level at which the first of these native defects costs nothing, and says nothing of whether a dopant dissolves or is shallow.", "The remaining notes are on the crystal's structure and ground state.", "The gap in r²SCAN is typically 20 to 30% too narrow, by our tests."], "caution": "Some of these results are doubtful; see the notes after them.", "structure": {"cell": {"a": 4.845, "c": 7.704}, "sites": [["Te", "4a", 0.0299, 0.0299, 0], ["O", "8b", 0.1388, 0.262, 0.184]], "relaxed_in": "r²SCAN", "starting_structure": "a measured one from the Crystallography Open Database"}, "values": {"host_band_gap_eV": 4.16, "p_type_limit_above_valence_band_eV": null, "n_type_limit_below_conduction_band_eV": null, "growth_for_these_limits": "the best for each doping"}, "ground_state": {"method": "r²SCAN", "program": "our DFT code", "energy_above_hull_meV_per_atom": 0, "magnetic_order": "none"}, "notes_on_the_results": {"notes": ["Aligned by the mean electrostatic potential, HSE06's valence-band top lies 0.50 eV below r²SCAN's, and its conduction-band bottom 0.25 eV above r²SCAN's, whose gap is 3.41 eV with the supercell's settings. These values leave out spin–orbit coupling, which narrows the ground state's gap by 0.09 eV. HSE06 can make a gap this wide too narrow, and both limits too hopeful. In our tests the limits were up to 0.7 eV too hopeful in main-group oxides and nitrides, and the gaps fell shortest in salts, while those of titanates and a tantalate were about right. The chemical potentials are bounded by the crystal's competing phases, calculated in our DFT code with r²SCAN at 0 K, and by O₂ at 1000 K and 1 bar, with free energies from CODATA and the NIST-JANAF tables. Any lower form of its own formula is ignored.", "p-type limit: not settled, since the whole cell rearranged around one form of interstitial Te (6+), one form of interstitial Te (4+), Te on O (4+), Te on O (6+) and Te on O (5+), which might pin first. The structures that did settle put it at 1.08 eV or more, counted from the valence-band top into the gap. With the Fermi level at that value, the O vacancy (2+) costs nothing. This is with chemical potentials, counted from the elements at 0 K, of −0.97 eV for Te and −1.10 eV for O, in equilibrium with O₂ gas at 1000 K and 1 bar.", "In that growth, with the Fermi level at the valence-band top, the formation energies, in the order in which the donors would pin it, are −2.16 eV for the O vacancy (2+), −3.30 eV for interstitial Te (4+), −2.94 eV for interstitial Te (6+), −0.85 eV for interstitial Te (3+, spin 1/2), −0.27 eV for the O vacancy (+, spin 1/2), −0.07 eV for Te on O (3+, spin 1/2), 1.03 eV for Te on O (2+), 4.91 eV for O on Te (2+, spin 1), 3.27 eV for Te on O (+, spin 1/2) and 5.60 eV for O on Te (+, spin 1/2). Where a defect costs more at a greater charge, by these energies it never takes that charge with the Fermi level in the gap. For interstitial Te (5+), a lower form of O on Te (2+, spin 1), O on Te (4+), O on Te (3+) and a lower form of Te on O (3+, spin 1/2) there is only a rough estimate from PBEsol, by which each would pin the Fermi level later. Around the O vacancy (2+), its 2 nearest Te (at first 1.88 to 2.13 Å away) move by 0.2 to 0.7 Å outwards.", "n-type limit: not settled, since the whole cell rearranged around O on Te (6−), which might pin first. The structures that did settle put it at 1.08 eV or more, counted from the conduction-band bottom into the gap. With the Fermi level at that value, the Te vacancy (4−) costs nothing. This is with chemical potentials, counted from the elements at 0 K, of 0.00 eV for Te and −1.58 eV for O, in equilibrium with elemental Te.", "In that growth, with the Fermi level at the conduction-band bottom, the formation energies, in the order in which the acceptors would pin it, are −4.32 eV for the Te vacancy (4−), −1.86 eV for interstitial O (2−), −1.67 eV for the Te vacancy (3−, spin 1/2), −1.13 eV for O on Te (4−), 0.34 eV for O on Te (3−, spin 1/2), 1.04 eV for Te on O (2−), 0.85 eV for interstitial O (−, spin 1/2), 2.95 eV for O on Te (2−), 2.40 eV for Te on O (−, spin 1/2) and 5.20 eV for O on Te (−, spin 1/2). For Te on O (4−) there is only a rough estimate from PBEsol, by which it would pin the Fermi level later. Around the Te vacancy (4−), its 4 nearest O (at first 1.88 to 2.13 Å away) move about 0.25 Å outwards.", "The Te vacancy (5−) is left out, since it doesn't hold that charge here, and gives electrons to the conduction band or to distant atoms. Whether a defect holds a charge was tested only in PBEsol or r²SCAN, so a state that is left out might be held with the Fermi level between r²SCAN's band edge and HSE06's.", "Another form of this crystal is 1 meV per atom lower, so this one may be unstable to a distortion that this supercell can't hold."]}, "run_times": {"this_property": ["Our DFT code, r²SCAN single point (12 atoms, 75 k-points): 4 s on 4 vCPUs (AMD EPYC).", "Our DFT code, HSE06 single point with band energies (12 atoms, 32 k-points, bands at 2 k-points): 31 s on 16 vCPUs (Intel Xeon).", "Our DFT code, r²SCAN single point with band energies (12 atoms, 108 k-points, bands at 4 k-points): 9 s on 4 vCPUs (Intel Xeon).", "Our DFT code, r²SCAN DFPT Γ-point phonons, permittivity and Born charges with their ground state (12 atoms, 75 k-points, 75-point k-mesh for the density and further k-points of its own for the field's response): 18 s on 16 vCPUs (AMD EPYC).", "pydefect, finite-size charge corrections, 73 runs: 1 to 3 s each on 4 vCPUs, summing to 2.5 min.", "Our DFT code, r²SCAN DFPT permittivity and Born charges with their ground state (12 atoms, 75 k-points, 75-point k-mesh for the density and further k-points of its own for the field's response): 7 s on 16 vCPUs (AMD EPYC).", "Our DFT code, RPA@r²SCAN dielectric matrix at one q-point with its ground state (12 atoms, 4 k-points, 754 empty bands, 150 eV screening cutoff): 12 s on 16 vCPUs (AMD EPYC).", "Our DFT code, DD-RSH-CAM single point (12 atoms, 32 k-points): 20 s on 16 vCPUs (AMD EPYC).", "Our DFT code, DD-RSH-CAM's screened stand-in single point with band energies (12 atoms, 32 k-points, bands at 2 k-points): 33 s on 16 vCPUs (AMD EPYC).", "Its runs, timed or not, include those on the perfect crystal, and any on an element, but not those behind its hull of competing phases."]}}